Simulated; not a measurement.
{"formula": "SrZn5Ga7", "space_group": "Imm2", "property": "Bader charges", "method": {"name": "r²SCAN, with Bader's analysis of the density", "program": "our DFT code", "known_error": "In our tests on over 100 crystals, our DFT code's and VASP's mean charges of an element differed by 0.01 e in the median, and by about 0.3 e at most, in perchlorates, where our DFT code's match a calculation with all the electrons."}, "notes": ["Sites are numbered by element in the order of the structure's list, and are given only where an element's atoms differ by 0.05 e or more.", "A Bader charge is not an oxidation state: in a salt it's usually smaller, and in an alloy it also counts how the atoms share the space.", "Our own script averages the atoms' charges, and gives any maximum of the density on a bond between two like atoms of a non-metal or metalloid to those atoms.", "Electrons between the atoms, as in an electride, count as an atom's unless the density has a maximum there."], "values": {"mean_charges_e": {"Sr": 1.32, "Zn": -0.04, "Ga": -0.16}, "charges_of_unlike_sites_e": {"Ga1": -0.14, "Ga2": -0.14, "Ga3": -0.18, "Ga4": -0.2, "Ga5": -0.13}, "mean_basin_volumes_Å3": {"Sr": 18.3, "Zn": 15.8, "Ga": 18.8}}, "structure": {"cell": {"a": 5.557, "b": 9.057, "c": 9.08}, "sites": [["Sr", "2a", 0, 0, 0], ["Zn", "2b", 0, 0.5, 0.2775], ["Zn", "8e", 0.2508, 0.2468, 0.7489], ["Ga", "2a", 0, 0, 0.3542], ["Ga", "2a", 0, 0, 0.6459], ["Ga", "2b", 0, 0.5, 0.7189], ["Ga", "4d", 0, 0.2873, 0.4978], ["Ga", "4d", 0, 0.3539, 0.9992]], "relaxed_in": "r²SCAN", "starting_structure": "a calculated one from the Alexandria database"}, "ground_state": {"method": "r²SCAN", "program": "our DFT code", "energy_above_hull_meV_per_atom": 119, "magnetic_order": "none"}, "run_times": {"this_property": ["Our DFT code, r²SCAN single point with Bader charges (13 atoms, 384 k-points): 28 s on 16 vCPUs (Intel Xeon)."]}}